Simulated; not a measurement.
{"material": "amorphous Zr₀.₉Ga₀.₁O₁.₉₅ on Si", "family": "amorphous insulators on silicon, germanium and other cubic channels", "design": {"channel": "Si", "host": "Zr", "guest": "Ga", "share": 0.1, "nitrogen": 0}, "what": "one periodic stack of amorphous Zr₀.₉Ga₀.₁O₁.₉₅ and Si(001), with two interfaces", "formula": "Ga4Zr34O90Si88", "method": "A stack is periodic, with two abrupt interfaces on Si(001), and has no native oxide, interlayer, hydrogen or fixed charge. The insulator has just enough extra anions to take the electrons of the faces' cut bonds. The insulator was melted and quenched between the faces by the learned potential PET-MAD, with every mass set to 25 u, under restraints that keep the channel whole, its back bonds free of anions, the anions apart and the film unpolarised. Then r²SCAN relaxed it for up to about eight steps at one k-point, with the channel's inner planes held, and lined up the two sides by the potentials at their atoms. The insulator's edges are medians over 6 cells of the glass alone, which PET-MAD quenched and r²SCAN relaxed. They are from PBE0 with 1/ε∞ of exact exchange, in one snapshot of PET-MAD's zero-point and 300 K vibrations. The channel's edges are HSE06's at r²SCAN's lattice, with the valence edge raised as spin–orbit coupling raises r²SCAN's. The code is our DFT code, but for the channel's lattice and spin–orbit shift and the glass's ε∞, which are VASP's.", "check_against_measurements": {"summary": "This method failed its check, against internal photoemission from one group on 12 channels and photoemission from seven groups on silicon. Between channels, a change in the insulator's conduction edge over the channel's valence edge was 0.68 eV off (root mean square), where 0.5 was allowed and predicting no change gives 0.70. A change of insulator was 0.69 eV off for electrons, against 0.64, and 0.87 for holes, against 0.92. Without silica, both were about twice as far off as predicting no change. Against internal photoemission, the conduction edges of insulators other than silica lay 0.5 eV too low on silicon, on average, and 0.5 eV too high on germanium. Barriers for holes were 0.7 eV too high on average, and Al₂O₃'s and HfO₂'s on silicon 0.9 to 2.3 eV too high. Nine of the alloy channels weren't compared, SiGe among them. The channel's gap, which the barrier for electrons subtracts, is unchecked, as are the density, the permittivity and the bonds.", "properties": {}}, "caveats": ["The potential feels no long-range field, and it sets where the ions near the interface end up, and so the interface's dipole. Melting eight pairs again in r²SCAN moved their mean barriers by up to 0.7 eV, and the standard errors leave that out.", "A stack has a gap if r²SCAN gives it over 0.3 eV at its one k-point. The others are averaged in, and the mean is unsound if they are the majority.", "By our own rule, a cell is partly crystallised if its cations' strongest Bragg peak is over half a perfect crystal's. Glassy ones have 0.15 to 0.4 of it, and some lie between.", "The hybrid's gaps of these glasses can miss those of real films by about 2 eV either way. Silica's is 9.9 eV against a measured 8.9 (Afanas'ev and Stesmans, 2000)."], "why_null": "On silicon, melts by this potential put the conduction edges of Al₂O₃, AlN and ZrO₂ 0.9 to 1.7 eV below those from internal photoemission, so such melts' barriers are left null where the cations are mostly Al or mostly Zr.", "against_photoemission": "This very pair wasn't compared. In the check's ZrO₂ on Si, the insulator's conduction edge over the channel's valence edge is 0.57 eV below the median of 3 series of measurements (whose values span 1.0 eV), and the barrier for holes is 0.30 eV above the median of 3 series of measurements (whose values span 0.6 eV). This design may miss by another amount.", "this_stack": {"electron_barrier_ev": null, "hole_barrier_ev": null, "r2scan_gap_at_one_k_point_ev": 1.108}, "mean_of_all_stacks": {"electron_barrier_ev": null, "hole_barrier_ev": null, "percent_with_a_gap": 100.0}, "partly_crystallised": false, "strongest_bragg_peak_of_the_cations": 0.261, "mean_atom_of_the_channel_faces": {"bonds_to_insulator_anions": 2.0, "bonds_to_insulator_cations": 0.0, "bonds_along_the_face": 0.0, "share_with_under_four_bonds": 0.0}, "largest_force_left_ev_angstrom": 0.963, "quench_ps": 14.1, "structure_from_learned_potential": {"lattice_angstrom": [[10.88, 0.0, 0.0], [0.0, 10.88, 0.0], [0.0, 0.0, 29.717]], "sites_fractional": [["Si", 0.9776, 0.9588, 0.4654], ["Si", 0.2743, 0.2741, 0.4548], ["Si", 0.0153, 0.5193, 0.4534], ["Si", 0.2258, 0.7198, 0.4629], ["Si", 0.5232, 0.0101, 0.4596], ["Si", 0.7228, 0.2214, 0.4579], ["Si", 0.4818, 0.4765, 0.4685], ["Si", 0.7759, 0.749, 0.4556], ["Si", 0.1277, 0.3757, 0.4108], ["Si", 0.3842, 0.1249, 0.4133], ["Si", 0.1274, 0.8702, 0.4161], ["Si", 0.3779, 0.6211, 0.4182], ["Si", 0.6222, 0.3753, 0.4157], ["Si", 0.8789, 0.1157, 0.4178], ["Si", 0.6304, 0.8689, 0.414], ["Si", 0.8828, 0.6255, 0.4055], ["Si", 0.9979, 0.246, 0.3685], ["Si", 0.251, 0.0001, 0.3691], ["Si", 0.0065, 0.756, 0.3645], ["Si", 0.2542, 0.5025, 0.3669], ["Si", 0.5012, 0.2522, 0.3664], ["Si", 0.7516, 0.9985, 0.3676], ["Si", 0.4991, 0.7476, 0.3691], ["Si", 0.7481, 0.4973, 0.3667], ["Si", 0.125, 0.125, 0.3203], ["Si", 0.375, 0.375, 0.3203], ["Si", 0.125, 0.625, 0.3203], ["Si", 0.375, 0.875, 0.3203], ["Si", 0.625, 0.125, 0.3203], ["Si", 0.875, 0.375, 0.3203], ["Si", 0.625, 0.625, 0.3203], ["Si", 0.875, 0.875, 0.3203], ["Si", 0.0, 0.0, 0.2746], ["Si", 0.25, 0.25, 0.2746], ["Si", 0.0, 0.5, 0.2746], ["Si", 0.25, 0.75, 0.2746], ["Si", 0.5, 0.0, 0.2746], ["Si", 0.75, 0.25, 0.2746], ["Si", 0.5, 0.5, 0.2746], ["Si", 0.75, 0.75, 0.2746], ["Si", 0.125, 0.375, 0.2288], ["Si", 0.375, 0.125, 0.2288], ["Si", 0.125, 0.875, 0.2288], ["Si", 0.375, 0.625, 0.2288], ["Si", 0.625, 0.375, 0.2288], ["Si", 0.875, 0.125, 0.2288], ["Si", 0.625, 0.875, 0.2288], ["Si", 0.875, 0.625, 0.2288], ["Si", 0.0, 0.25, 0.1831], ["Si", 0.25, 0.0, 0.1831], ["Si", 0.0, 0.75, 0.1831], ["Si", 0.25, 0.5, 0.1831], ["Si", 0.5, 0.25, 0.1831], ["Si", 0.75, 0.0, 0.1831], ["Si", 0.5, 0.75, 0.1831], ["Si", 0.75, 0.5, 0.1831], ["Si", 0.125, 0.125, 0.1373], ["Si", 0.375, 0.375, 0.1373], ["Si", 0.125, 0.625, 0.1373], ["Si", 0.375, 0.875, 0.1373], ["Si", 0.625, 0.125, 0.1373], ["Si", 0.875, 0.375, 0.1373], ["Si", 0.625, 0.625, 0.1373], ["Si", 0.875, 0.875, 0.1373], ["Si", 0.9926, 0.0022, 0.0896], ["Si", 0.2465, 0.2589, 0.0914], ["Si", 0.9992, 0.5011, 0.0923], ["Si", 0.2457, 0.7555, 0.0895], ["Si", 0.5046, 0.9961, 0.0915], ["Si", 0.7476, 0.2549, 0.0915], ["Si", 0.4932, 0.5033, 0.0905], ["Si", 0.7482, 0.7598, 0.0905], ["Si", 0.1249, 0.389, 0.043], ["Si", 0.375, 0.1249, 0.0519], ["Si", 0.1158, 0.8779, 0.0424], ["Si", 0.3732, 0.6332, 0.0424], ["Si", 0.6232, 0.3805, 0.0459], ["Si", 0.8694, 0.1356, 0.0433], ["Si", 0.6329, 0.8882, 0.0395], ["Si", 0.8758, 0.6293, 0.0493], ["Si", 0.0195, 0.2407, 0.0005], ["Si", 0.2302, 0.0312, 0.0052], ["Si", 0.003, 0.7323, 0.998], ["Si", 0.2221, 0.5387, 0.9947], ["Si", 0.5038, 0.2383, 0.0055], ["Si", 0.7258, 0.0521, 0.9903], ["Si", 0.5286, 0.733, 0.9997], ["Si", 0.7358, 0.5262, 0.0034], ["O", 0.8532, 0.9606, 0.7336], ["O", 0.0428, 0.8595, 0.6157], ["O", 0.4272, 0.2855, 0.9618], ["O", 0.8585, 0.2542, 0.695], ["O", 0.176, 0.1888, 0.7817], ["O", 0.6055, 0.7063, 0.7436], ["Zr", 0.2261, 0.8495, 0.7951], ["O", 0.7082, 0.9396, 0.8026], ["O", 0.3263, 0.2269, 0.884], ["Zr", 0.2637, 0.5671, 0.7492], ["Zr", 0.196, 0.614, 0.8796], ["O", 0.9045, 0.0327, 0.6586], ["Zr", 0.981, 0.416, 0.7244], ["O", 0.739, 0.6558, 0.4963], ["O", 0.1085, 0.2977, 0.6908], ["O", 0.1234, 0.3061, 0.6036], ["Zr", 0.7173, 0.1549, 0.5605], ["O", 0.9128, 0.7666, 0.9565], ["O", 0.4107, 0.4621, 0.7646], ["O", 0.6309, 0.626, 0.9881], ["Zr", 0.4932, 0.4731, 0.8292], ["O", 0.4318, 0.1845, 0.7691], ["O", 0.4784, 0.7839, 0.9528], ["Zr", 0.9027, 0.4163, 0.9069], ["O", 0.3174, 0.9723, 0.7514], ["O", 0.6111, 0.275, 0.5947], ["O", 0.9824, 0.5872, 0.7468], ["O", 0.6235, 0.3822, 0.7954], ["O", 0.1412, 0.4308, 0.7759], ["Zr", 0.9095, 0.6346, 0.6257], ["O", 0.0579, 0.0214, 0.9265], ["O", 0.7883, 0.7522, 0.5971], ["O", 0.5428, 0.5036, 0.5199], ["O", 0.6572, 0.0172, 0.6453], ["O", 0.5627, 0.0439, 0.5728], ["Zr", 0.6515, 0.8659, 0.6], ["O", 0.6067, 0.2251, 0.6776], ["O", 0.9049, 0.9221, 0.8694], ["O", 0.841, 0.2368, 0.6058], ["O", 0.8412, 0.5619, 0.8704], ["O", 0.4533, 0.9396, 0.4981], ["Zr", 0.8956, 0.9365, 0.8], ["O", 0.0263, 0.9914, 0.5154], ["Zr", 0.2333, 0.6633, 0.6372], ["Zr", 0.2143, 0.9505, 0.6276], ["O", 0.1684, 0.6518, 0.8078], ["O", 0.5636, 0.9702, 0.7285], ["O", 0.89, 0.1166, 0.8199], ["Zr", 0.748, 0.083, 0.6979], ["O", 0.3948, 0.6479, 0.6875], ["Zr", 0.7267, 0.3746, 0.641], ["O", 0.9132, 0.7402, 0.6805], ["Zr", 0.7638, 0.4864, 0.5216], ["O", 0.0783, 0.0822, 0.5952], ["Zr", 0.5442, 0.0398, 0.7909], ["Zr", 0.5362, 0.3119, 0.7352], ["O", 0.2243, 0.9588, 0.8473], ["Zr", 0.5253, 0.1746, 0.9017], ["O", 0.3817, 0.0074, 0.6624], ["Zr", 0.2629, 0.1445, 0.728], ["O", 0.973, 0.275, 0.9501], ["O", 0.9288, 0.4698, 0.4942], ["Zr", 0.9239, 0.0997, 0.8951], ["O", 0.4579, 0.0109, 0.8947], ["Ga", 0.9657, 0.9568, 0.5728], ["O", 0.3061, 0.4586, 0.8544], ["Zr", 0.4854, 0.8242, 0.8875], ["O", 0.8072, 0.4899, 0.5839], ["Zr", 0.9746, 0.5797, 0.8128], ["Zr", 0.9966, 0.1941, 0.647], ["Zr", 0.2179, 0.065, 0.8996], ["O", 0.2914, 0.9982, 0.9578], ["Zr", 0.6526, 0.7613, 0.8047], ["O", 0.3751, 0.3722, 0.4764], ["O", 0.5988, 0.5323, 0.6222], ["O", 0.3412, 0.7404, 0.7595], ["O", 0.8703, 0.855, 0.4744], ["O", 0.8094, 0.4763, 0.9601], ["O", 0.3635, 0.2836, 0.6922], ["O", 0.6028, 0.1448, 0.9763], ["O", 0.0358, 0.6962, 0.8747], ["O", 0.6389, 0.4473, 0.7015], ["O", 0.1382, 0.1492, 0.9972], ["O", 0.2736, 0.7604, 0.5113], ["Ga", 0.3615, 0.3798, 0.9138], ["O", 0.265, 0.499, 0.942], ["O", 0.8141, 0.28, 0.8792], ["O", 0.7856, 0.046, 0.9408], ["O", 0.1958, 0.5198, 0.6875], ["O", 0.2979, 0.0115, 0.5682], ["O", 0.7533, 0.2867, 0.5081], ["O", 0.113, 0.637, 0.9781], ["O", 0.8955, 0.3906, 0.7877], ["O", 0.4906, 0.875, 0.8179], ["O", 0.1997, 0.8147, 0.6809], ["O", 0.673, 0.7931, 0.8819], ["Zr", 0.1755, 0.3149, 0.8306], ["O", 0.8484, 0.739, 0.8115], ["Zr", 0.2136, 0.1765, 0.5615], ["O", 0.1365, 0.0574, 0.6823], ["Zr", 0.7717, 0.2622, 0.8109], ["O", 0.5393, 0.6398, 0.84], ["O", 0.0859, 0.1983, 0.871], ["O", 0.3503, 0.2402, 0.6028], ["O", 0.6793, 0.1732, 0.7586], ["O", 0.8808, 0.4802, 0.6671], ["Zr", 0.8553, 0.7535, 0.8921], ["Ga", 0.3789, 0.8551, 0.5442], ["Ga", 0.4914, 0.5824, 0.5766], ["O", 0.3427, 0.5231, 0.6061], ["O", 0.0607, 0.4529, 0.8651], ["O", 0.6302, 0.1119, 0.4802], ["O", 0.0811, 0.6031, 0.6094], ["O", 0.6159, 0.1578, 0.8452], ["O", 0.5182, 0.7532, 0.5644], ["O", 0.3077, 0.7996, 0.6017], ["Zr", 0.9985, 0.8911, 0.6932], ["O", 0.118, 0.6163, 0.4725], ["O", 0.2032, 0.2174, 0.4979], ["Zr", 0.5726, 0.6201, 0.6842], ["O", 0.0606, 0.8815, 0.7662], ["Zr", 0.4265, 0.8572, 0.7076], ["Zr", 0.5001, 0.1354, 0.6281], ["Zr", 0.2553, 0.3726, 0.6439], ["O", 0.8013, 0.989, 0.5676], ["O", 0.5683, 0.7946, 0.6572], ["O", 0.3209, 0.7383, 0.8781], ["O", 0.5199, 0.3747, 0.8875]]}, "structure_after_r2scan": {"lattice_angstrom": [[10.88, 0.0, 0.0], [0.0, 10.88, 0.0], [0.0, 0.0, 29.717]], "sites_fractional": [["Si", 0.9753, 0.9541, 0.465], ["Si", 0.2693, 0.2744, 0.4547], ["Si", 0.0116, 0.5214, 0.4518], ["Si", 0.2284, 0.7128, 0.4591], ["Si", 0.5134, 0.0128, 0.4594], ["Si", 0.7179, 0.2234, 0.4557], ["Si", 0.4782, 0.4753, 0.4654], ["Si", 0.7691, 0.751, 0.4519], ["Si", 0.1234, 0.3748, 0.4108], ["Si", 0.3782, 0.1263, 0.413], ["Si", 0.1275, 0.8701, 0.4165], ["Si", 0.3773, 0.6169, 0.4148], ["Si", 0.6195, 0.3753, 0.4138], ["Si", 0.8774, 0.1154, 0.4188], ["Si", 0.6224, 0.8714, 0.4139], ["Si", 0.8804, 0.627, 0.404], ["Si", 0.9962, 0.2445, 0.3682], ["Si", 0.2492, 0.999, 0.3685], ["Si", 0.0071, 0.7565, 0.3641], ["Si", 0.2511, 0.4989, 0.3658], ["Si", 0.4982, 0.2503, 0.3656], ["Si", 0.7498, 0.9984, 0.368], ["Si", 0.4977, 0.7473, 0.3677], ["Si", 0.7476, 0.4971, 0.3657], ["Si", 0.125, 0.125, 0.3203], ["Si", 0.375, 0.375, 0.3203], ["Si", 0.125, 0.625, 0.3203], ["Si", 0.375, 0.875, 0.3203], ["Si", 0.625, 0.125, 0.3203], ["Si", 0.875, 0.375, 0.3203], ["Si", 0.625, 0.625, 0.3203], ["Si", 0.875, 0.875, 0.3203], ["Si", 0.0, 0.0, 0.2746], ["Si", 0.25, 0.25, 0.2746], ["Si", 0.0, 0.5, 0.2746], ["Si", 0.25, 0.75, 0.2746], ["Si", 0.5, 0.0, 0.2746], ["Si", 0.75, 0.25, 0.2746], ["Si", 0.5, 0.5, 0.2746], ["Si", 0.75, 0.75, 0.2746], ["Si", 0.125, 0.375, 0.2288], ["Si", 0.375, 0.125, 0.2288], ["Si", 0.125, 0.875, 0.2288], ["Si", 0.375, 0.625, 0.2288], ["Si", 0.625, 0.375, 0.2288], ["Si", 0.875, 0.125, 0.2288], ["Si", 0.625, 0.875, 0.2288], ["Si", 0.875, 0.625, 0.2288], ["Si", 0.0, 0.25, 0.1831], ["Si", 0.25, 0.0, 0.1831], ["Si", 0.0, 0.75, 0.1831], ["Si", 0.25, 0.5, 0.1831], ["Si", 0.5, 0.25, 0.1831], ["Si", 0.75, 0.0, 0.1831], ["Si", 0.5, 0.75, 0.1831], ["Si", 0.75, 0.5, 0.1831], ["Si", 0.125, 0.125, 0.1373], ["Si", 0.375, 0.375, 0.1373], ["Si", 0.125, 0.625, 0.1373], ["Si", 0.375, 0.875, 0.1373], ["Si", 0.625, 0.125, 0.1373], ["Si", 0.875, 0.375, 0.1373], ["Si", 0.625, 0.625, 0.1373], ["Si", 0.875, 0.875, 0.1373], ["Si", 0.9919, 0.0005, 0.0897], ["Si", 0.2461, 0.2574, 0.0918], ["Si", 0.9982, 0.5007, 0.0927], ["Si", 0.2439, 0.7554, 0.0895], ["Si", 0.5036, 0.9958, 0.092], ["Si", 0.7475, 0.2534, 0.0912], ["Si", 0.4918, 0.5026, 0.0907], ["Si", 0.7488, 0.7581, 0.0908], ["Si", 0.1193, 0.3831, 0.0437], ["Si", 0.37, 0.12, 0.052], ["Si", 0.1106, 0.8739, 0.0417], ["Si", 0.3686, 0.6306, 0.0427], ["Si", 0.6176, 0.3755, 0.046], ["Si", 0.8669, 0.1299, 0.0429], ["Si", 0.6293, 0.8837, 0.0406], ["Si", 0.8725, 0.6245, 0.0491], ["Si", 0.0168, 0.234, 0.0001], ["Si", 0.2255, 0.0266, 0.0051], ["Si", 0.9971, 0.7261, 0.9968], ["Si", 0.2153, 0.5325, 0.9972], ["Si", 0.5004, 0.2298, 0.006], ["Si", 0.7204, 0.0416, 0.9916], ["Si", 0.5237, 0.731, 0.0005], ["Si", 0.7276, 0.5227, 0.0049], ["O", 0.8367, 0.9693, 0.7319], ["O", 0.0385, 0.8746, 0.6188], ["O", 0.423, 0.2699, 0.9613], ["O", 0.8153, 0.2608, 0.6894], ["O", 0.159, 0.1851, 0.7837], ["O", 0.5883, 0.6899, 0.7436], ["Zr", 0.1996, 0.8331, 0.7965], ["O", 0.6887, 0.922, 0.7995], ["O", 0.3073, 0.2115, 0.8859], ["Zr", 0.2188, 0.5486, 0.7548], ["Zr", 0.1768, 0.5992, 0.888], ["O", 0.8794, 0.0419, 0.656], ["Zr", 0.9165, 0.4242, 0.7195], ["O", 0.7259, 0.6594, 0.4921], ["O", 0.055, 0.3355, 0.6871], ["O", 0.0998, 0.3233, 0.6039], ["Zr", 0.7024, 0.1615, 0.5556], ["O", 0.903, 0.7576, 0.9561], ["O", 0.3746, 0.4492, 0.7695], ["O", 0.6257, 0.6241, 0.9885], ["Zr", 0.4694, 0.4621, 0.8301], ["O", 0.4138, 0.1686, 0.7681], ["O", 0.4761, 0.7823, 0.9531], ["Zr", 0.8815, 0.4015, 0.9082], ["O", 0.2923, 0.9616, 0.7568], ["O", 0.5855, 0.2664, 0.5913], ["O", 0.9939, 0.5736, 0.7455], ["O", 0.5952, 0.3697, 0.7948], ["O", 0.1117, 0.4222, 0.7887], ["Zr", 0.8888, 0.6489, 0.6247], ["O", 0.0381, 0.0015, 0.9272], ["O", 0.8297, 0.7851, 0.5817], ["O", 0.5368, 0.5069, 0.5167], ["O", 0.6251, 0.0073, 0.6438], ["O", 0.561, 0.0356, 0.5677], ["Zr", 0.6631, 0.8713, 0.5942], ["O", 0.5683, 0.2208, 0.6754], ["O", 0.8892, 0.9067, 0.867], ["O", 0.8193, 0.2529, 0.6018], ["O", 0.824, 0.547, 0.8692], ["O", 0.4322, 0.9517, 0.4984], ["Zr", 0.8739, 0.9236, 0.7978], ["O", 0.025, 0.9702, 0.5162], ["Zr", 0.2274, 0.6819, 0.6327], ["Zr", 0.2033, 0.9738, 0.6269], ["O", 0.1492, 0.6445, 0.8131], ["O", 0.54, 0.957, 0.7277], ["O", 0.8655, 0.1039, 0.8191], ["Zr", 0.7169, 0.0787, 0.6959], ["O", 0.4128, 0.7073, 0.6687], ["Zr", 0.6829, 0.3663, 0.6416], ["O", 0.9047, 0.751, 0.6808], ["Zr", 0.758, 0.4938, 0.5188], ["O", 0.0712, 0.0951, 0.5932], ["Zr", 0.5255, 0.0235, 0.7905], ["Zr", 0.5037, 0.3086, 0.7351], ["O", 0.2042, 0.9365, 0.85], ["Zr", 0.5118, 0.1592, 0.902], ["O", 0.3596, 0.022, 0.6677], ["Zr", 0.2468, 0.1349, 0.7311], ["O", 0.9621, 0.2702, 0.9509], ["O", 0.9251, 0.4752, 0.493], ["Zr", 0.9057, 0.0814, 0.8941], ["O", 0.4466, 0.997, 0.8921], ["Ga", 0.9491, 0.9352, 0.5706], ["O", 0.287, 0.4474, 0.8601], ["Zr", 0.4702, 0.8081, 0.8872], ["O", 0.7951, 0.5197, 0.5803], ["Zr", 0.9637, 0.5588, 0.8155], ["Zr", 0.9672, 0.2045, 0.6422], ["Zr", 0.198, 0.0468, 0.9017], ["O", 0.2837, 0.9857, 0.9577], ["Zr", 0.6366, 0.7428, 0.8046], ["O", 0.3715, 0.3723, 0.4752], ["O", 0.5738, 0.5159, 0.6197], ["O", 0.3033, 0.722, 0.754], ["O", 0.8621, 0.856, 0.4717], ["O", 0.7952, 0.472, 0.9603], ["O", 0.3179, 0.2919, 0.6993], ["O", 0.5982, 0.1351, 0.9775], ["O", 0.0159, 0.6781, 0.8769], ["O", 0.5962, 0.4436, 0.7006], ["O", 0.138, 0.1463, 0.9919], ["O", 0.2935, 0.7351, 0.5068], ["Ga", 0.3495, 0.3644, 0.916], ["O", 0.2576, 0.4832, 0.946], ["O", 0.7945, 0.2639, 0.8796], ["O", 0.7734, 0.0287, 0.941], ["O", 0.2246, 0.5439, 0.6864], ["O", 0.3145, 0.0625, 0.5802], ["O", 0.7462, 0.2929, 0.5052], ["O", 0.1095, 0.6317, 0.9757], ["O", 0.8575, 0.3927, 0.7859], ["O", 0.4717, 0.8565, 0.8164], ["O", 0.2013, 0.8334, 0.6781], ["O", 0.6588, 0.7792, 0.88], ["Zr", 0.1602, 0.299, 0.8364], ["O", 0.8334, 0.7239, 0.8096], ["Zr", 0.2021, 0.2067, 0.5646], ["O", 0.1133, 0.0757, 0.6828], ["Zr", 0.7457, 0.2493, 0.8112], ["O", 0.5194, 0.6283, 0.8409], ["O", 0.0658, 0.1777, 0.8724], ["O", 0.3346, 0.2774, 0.6083], ["O", 0.6584, 0.1644, 0.7568], ["O", 0.8174, 0.5045, 0.6686], ["Zr", 0.8399, 0.7387, 0.8923], ["Ga", 0.3845, 0.8391, 0.5404], ["Ga", 0.48, 0.5806, 0.5732], ["O", 0.3249, 0.5503, 0.5985], ["O", 0.043, 0.4379, 0.871], ["O", 0.6231, 0.1151, 0.4791], ["O", 0.0643, 0.6064, 0.6187], ["O", 0.5971, 0.1445, 0.8435], ["O", 0.5217, 0.753, 0.5648], ["O", 0.2853, 0.8272, 0.5922], ["Zr", 0.9826, 0.9047, 0.692], ["O", 0.1158, 0.6169, 0.4705], ["O", 0.2, 0.2208, 0.4989], ["Zr", 0.5764, 0.6281, 0.6802], ["O", 0.0417, 0.8768, 0.7646], ["Zr", 0.3874, 0.8563, 0.7098], ["Zr", 0.4715, 0.1259, 0.6196], ["Zr", 0.2262, 0.3864, 0.6488], ["O", 0.7967, 0.0073, 0.5652], ["O", 0.6567, 0.763, 0.6479], ["O", 0.3065, 0.7168, 0.8846], ["O", 0.5036, 0.3569, 0.8863]]}, "definitions": "The barrier for holes is the channel's valence edge less the insulator's, and that for electrons is the insulator's conduction edge less the channel's. By our own rule, the glass's valence edge passes over one filled level for every 20 anions, which in oxides usually puts it 0.2 to 0.7 eV under the highest, and with nitrogen can put it further. Its conduction edge passes over up to as many empty levels that are spread over fewer than ten atoms.", "run_times": ["r²SCAN and HSE06 on the channel's crystal in our DFT code (8 atoms): 26 s on 16 vCPUs (Intel Xeon).", "melt, quench and vibrations of the glass with PET-MAD, 6 runs (103 atoms): 2,707 to 3,228 s each on 4 vCPUs (AMD EPYC).", "r²SCAN relaxation of the glass in our DFT code, 6 runs (103 atoms): 132 to 308 s each on 16 vCPUs (AMD EPYC).", "levels of the glass in our DFT code, once with HSE06 and twice with dielectric-dependent PBE0, 6 runs (103 atoms): 269 to 403 s each on 16 vCPUs (AMD EPYC, Intel Xeon).", "melt and quench of the insulator on the channel with PET-MAD, 10 runs (216 atoms): 821 to 1,651 s each on 16 vCPUs (AMD EPYC).", "r²SCAN relaxation of the stack in our DFT code, 10 runs (216 atoms): 132 to 381 s each on 16 vCPUs (AMD EPYC, Intel Xeon)."]}